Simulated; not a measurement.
{"formula": "AgCoTe4", "space_group": "C2/m", "property": "band gap", "method": {"name": "HSE06, without phonons or spin–orbit coupling, but for the values that name the coupling", "program": "dft", "known_error": "In our tests HSE06 closed several narrow gaps, of up to 0.3 eV, and an optical one of 0.75 eV. A zero can also be false where the real crystal has a lower symmetry."}, "notes": ["The calculation keeps the crystal's symmetry, so it could miss a gap that needs orbitals or charges to order, or atoms to pair."], "values": {"band_gap_eV": 0.0, "band_gap_with_spin_orbit_eV": 0.0}, "structure": {"cell": {"a": 12.588, "b": 3.915, "c": 7.344, "beta": 124.35}, "sites": [["Ag", "2a", 0, 0, 0], ["Co", "2d", 0, 0.5, 0.5], ["Te", "4i", 0.1168, 0, 0.777], ["Te", "4i", 0.3569, 0, 0.6367]], "relaxed_in": "r²SCAN+rVV10", "starting_structure": "a calculated one from the Alexandria database"}, "ground_state": {"method": "r²SCAN+rVV10", "program": "dft", "energy_above_hull_meV_per_atom": 40, "band_gap_eV": 0.0, "band_gap_with_spin_orbit_eV": 0.0, "magnetic_order": "none"}, "notes_on_the_results": {"notes": ["When HSE06 is made self-consistent with spin–orbit coupling, there is still no gap."]}, "run_times": {"this_property": ["HSE06 single point with band energies (6 atoms, 108 k-points, bands at 4 k-points): 25 s on 16 vCPUs (AMD EPYC).", "HSE06 single point (6 atoms, 108 k-points): 17 s on 16 vCPUs (AMD EPYC).", "r²SCAN+SOC single point with band energies (6 atoms, 200 k-points, with a search for the band edges over many further k-points): 19 s on 16 vCPUs (Intel Xeon).", "HSE06+SOC single point with band energies (6 atoms, 108 k-points, bands at 3 k-points): 3.0 min on 16 vCPUs (AMD EPYC).", "r²SCAN single point, 2 runs (6 atoms): 6 s (60 k-points) and 29 s (640 k-points) on 4 vCPUs (AMD EPYC).", "r²SCAN single point with band energies (6 atoms, 288 k-points, bands at 432 k-points): 16 s on 16 vCPUs (AMD EPYC).", "Together these used 71 vCPU-minutes."]}}